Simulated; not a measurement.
{"formula": "La3Ni2Sn3", "space_group": "Cmcm", "property": "Bader charges", "method": {"name": "r²SCAN, with Bader's analysis of the density", "program": "our DFT code", "known_error": "In our tests on over 100 crystals, our DFT code's and VASP's mean charges of an element differed by 0.01 e in the median, and by about 0.3 e at most, in perchlorates, where our DFT code's match a calculation with all the electrons."}, "notes": ["Sites are numbered by element in the order of the structure's list, and are given only where an element's atoms differ by 0.05 e or more.", "A Bader charge is not an oxidation state: in a salt it's usually smaller, and in an alloy it also counts how the atoms share the space.", "Our own script averages the atoms' charges, and gives any maximum of the density on a bond between two like atoms of a non-metal or metalloid to those atoms.", "Electrons between the atoms, as in an electride, count as an atom's unless the density has a maximum there.", "The values leave out spin–orbit coupling."], "values": {"mean_charges_e": {"La": 1.38, "Ni": -0.75, "Sn": -0.89}, "charges_of_unlike_sites_e": {"Sn1": -1.32, "Sn2": -0.67}, "mean_basin_volumes_Å3": {"La": 24.2, "Ni": 19.6, "Sn": 29.8}}, "structure": {"cell": {"a": 4.576, "b": 11.301, "c": 15.57}, "sites": [["La", "4c", 0, 0.1323, 0.25], ["La", "8f", 0, 0.4165, 0.1082], ["Ni", "8f", 0, 0.2971, 0.6023], ["Sn", "4c", 0, 0.8309, 0.25], ["Sn", "8f", 0, 0.1357, 0.0368]], "relaxed_in": "r²SCAN", "starting_structure": "a calculated one from the Alexandria database"}, "ground_state": {"method": "r²SCAN", "program": "our DFT code", "energy_above_hull_meV_per_atom": 19, "magnetic_order": "none"}, "run_times": {"this_property": ["Our DFT code, r²SCAN single point with Bader charges (16 atoms, 288 k-points): 32 s on 16 vCPUs (AMD EPYC)."]}}